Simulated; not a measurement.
{"formula": "NdMnPO", "space_group": "P4/nmm", "property": "surface energy and band edges", "of": {"face": "(0 0 1)", "terminations": ["Nd, with 2 O at 1.19 Å beneath it as cut", "P, with 2 Mn at 1.38 Å beneath it as cut"]}, "method": {"name": "r²SCAN on a slab", "program": "our DFT code"}, "notes": ["The cut breaks 24.9 Nd–P (3.35 Å) bonds per nm², for the two new faces together.", "The slab's two sides differ, so its energy and stress are their means, and any pair of numbers is in the order of the terminations.", "The slab is bare and stoichiometric. A learned potential (PET-OMat) chose its cut.", "The remaining notes are on the crystal's structure and ground state.", "Nd is calculated as trivalent, with its 4f electrons held in the core, so their moment and levels are left out. Its PAW file is pslibrary's, regenerated with an added f projector that was set by agreement with VASP.", "r²SCAN can choose the wrong magnetic order, or give one to a crystal that really has none."], "caution": "Some of these results are doubtful; see the notes after them.", "values": {"mean_surface_energy_J_per_m2": null, "ionisation_energy_eV": null, "electron_affinity_eV": null}, "structure": {"origin_choice": 2, "cell": {"a": 4.005, "c": 8.728}, "sites": [["Nd", "2c", 0.25, 0.25, 0.3634], ["Mn", "2a", 0.75, 0.25, 0], ["P", "2c", 0.25, 0.25, 0.8416], ["O", "2b", 0.75, 0.25, 0.5]], "relaxed_in": "r²SCAN", "starting_structure": "a calculated one from the Materials Project", "slab": {"atoms": 24, "thickness_A": 26.2, "surface_cell": {"a": 4.01, "b": 4.01, "gamma": 90.0}}}, "ground_state": {"method": "r²SCAN", "program": "our DFT code", "energy_above_hull_meV_per_atom": 0, "magnetic_order_without_4f_moments": "antiferromagnetic"}, "notes_on_the_results": {"notes": ["As cut, the slab has an electric field inside, from a polar cut or from charge that passes between its sides, and it wasn't relaxed. Another termination of this face needn't have one. Such a field tilts a slab's levels, and makes its energy depend on its thickness. So its figures are unreliable, and none is given as a value.", "The remaining notes are on the crystal's structure and ground state.", "Without a U, the gap in r²SCAN of a compound with moments on an open d shell can be several times too narrow."], "on_the_method": {"known_error": "None applies, since it gives no value."}}, "run_times": {"this_property": ["The learned potential PET-OMat, first guess at the structure, which DFT may not use (8 atoms): 9 s on 4 vCPUs (AMD EPYC).", "The learned potential PET-OMat, screening and relaxations of candidate slabs, 3 runs (at most 96 atoms): from 37 s (1 face) to 4.4 min (13 faces) on 16 vCPUs, summing to 5.8 min.", "Our DFT code, r²SCAN relaxation in a fixed cell, 7 runs (spin-polarised, cell with vacuum): from 22 s (24 atoms, 81 k-points, 2 steps) to 67 s (40 atoms, 18 k-points, 4 steps) on 16 vCPUs, summing to 5.6 min.", "Our DFT code, r²SCAN single point, 10 runs (spin-polarised): from 11 s (8 atoms, 1,568 k-points) to 2.3 min (24 atoms, 196 k-points, cell with vacuum) on 16 vCPUs, summing to 8.4 min.", "Our DFT code, r²SCAN single point, 5 runs (spin-polarised): from 32 s (8 atoms, 196 k-points) to 62 s (8 atoms, 252 k-points) on 4 vCPUs (Intel Xeon), summing to 3.7 min.", "Our DFT code, r²SCAN single point with band energies, 2 runs (21 k-points, bands at 21 k-points, spin-polarised, cell with vacuum): 62 s (40 atoms) and 3.1 min (48 atoms) on 16 vCPUs.", "Our DFT code, r²SCAN single point with band energies, 2 runs (8 atoms, bands at 1 k-point, spin-polarised): 10 s (75 k-points) and 16 s (128 k-points) on 4 vCPUs (Intel Xeon).", "Our DFT code, HSE06 single point with band energies, 2 runs (8 atoms, 75 k-points, spin-polarised): 43 s (bands at 1 k-point) and 2.2 min (bands at 4 k-points) on 16 vCPUs.", "Our DFT code, HSE06 single point, 3 runs (spin-polarised, cell with vacuum): from 12 min (16 atoms, 25 k-points) to 24 min (24 atoms, 8 k-points) on 16 vCPUs, summing to 60 min.", "Together these used 23 vCPU-hours.", "These runs were for 4 cuts of its faces together."]}}